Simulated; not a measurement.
{"formula": "K3Li(SeO3)2", "space_group": "P-3m1", "property": "electric field gradients and quadrupole couplings", "method": {"name": "r²SCAN", "program": "dft", "known_error": "In our tests on 74 crystals, 83 quadrupole couplings of various elements lay typically 10% from the measured ones, and within 25% four times in five, though small ones can be far off."}, "notes": ["The gradients are for atoms at rest. Vzz is the tensor's principal value of largest size. A coupling is the size of eQVzz/h, for the isotope's tabulated quadrupole moment Q (Stone, IAEA, INDC(NDS)-0833, 2021). A site's number counts its element's sites in the structure's order.", "The remaining notes are on the crystal's structure and ground state.", "The gap in r²SCAN is typically 20 to 30% too narrow, by our tests."], "structure": {"cell": {"a": 5.776, "c": 6.894}, "sites": [["K", "1a", 0, 0, 0], ["K", "2d", "1/3", "2/3", 0.3499], ["Li", "1b", 0, 0, 0.5], ["Se", "2d", "1/3", "2/3", 0.8086], ["O", "6i", 0.1798, 0.8202, 0.705]], "relaxed_in": "r²SCAN", "starting_structure": "a calculated one from the Alexandria database"}, "values": {"sites": {"K1": {"Vzz_1e21_V_per_m2": -4.73, "asymmetry": 0.0, "isotope": "39K", "quadrupole_coupling_size_MHz": 6.9, "highest_NQR_line_MHz": 3.45}, "K2": {"Vzz_1e21_V_per_m2": 2.16, "asymmetry": 0.0, "isotope": "39K", "quadrupole_coupling_size_MHz": 3.14, "highest_NQR_line_MHz": 1.57}, "Li": {"Vzz_1e21_V_per_m2": 0.0}, "Se": {"Vzz_1e21_V_per_m2": -32.4, "asymmetry": 0.0}, "O": {"Vzz_1e21_V_per_m2": 13.9, "asymmetry": 0.1, "isotope": "17O", "quadrupole_coupling_size_MHz": 8.61, "highest_NQR_line_MHz": 2.58}}}, "ground_state": {"method": "r²SCAN", "program": "dft", "energy_above_hull_meV_per_atom": 40, "magnetic_order": "none"}, "notes_on_the_results": {"notes": ["At Li, Vzz is under 0.005 in size, and is counted as zero."]}, "run_times": {"this_property": ["r²SCAN single point with electric field gradients (12 atoms, 243 k-points): 12 s on 4 vCPUs (Intel Xeon)."]}}